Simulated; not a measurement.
{"formula": "YPu5P6", "space_group": "C2/m", "property": "Bader charges", "method": {"name": "r²SCAN, with Bader's analysis of the density", "program": "our DFT code", "known_error": "In our tests on over 100 crystals, our DFT code's and VASP's mean charges of an element differed by 0.01 e in the median, and by about 0.3 e at most, in perchlorates, where our DFT code's match a calculation with all the electrons."}, "notes": ["A Bader charge is not an oxidation state: in a salt it's usually smaller, and in an alloy it also counts how the atoms share the space.", "Our own script averages the atoms' charges, and gives any maximum of the density on a bond between two like atoms of a non-metal or metalloid to those atoms.", "Electrons between the atoms, as in an electride, count as an atom's unless the density has a maximum there.", "The values leave out spin–orbit coupling.", "The remaining notes are on the crystal's structure and ground state.", "A partly filled 5f shell has several states in r²SCAN, and a calculation can end in one that is up to 0.1 eV per atom above the lowest, with another gap and another ranking of the magnetic orders. In our tests, r²SCAN's volumes for metals with moments on plutonium ran from 6% too small to 10% too large.", "The ground state's moments on plutonium are the spins alone, without the orbital moments that spin–orbit coupling brings. The real moments on plutonium, and their order, may be quite different, and in many such metals they vanish.", "DFT can miss strong correlation in the 5f bands of plutonium, so the real states at the Fermi level may be quite different.", "r²SCAN can give a metal moments that are too large, or that the real one lacks, and can choose the wrong order."], "caution": "The crystal's structure or ground state is in some doubt; see the notes after the results.", "values": {"mean_charges_e": {"Y": 1.84, "Pu": 1.58, "P": -1.62}, "mean_basin_volumes_Å3": {"Y": 15.3, "Pu": 20.7, "P": 27.0}}, "structure": {"cell": {"a": 7.006, "b": 12.128, "c": 7.013, "beta": 109.47}, "sites": [["Y", "2a", 0, 0, 0], ["Pu", "2d", 0, 0.5, 0.5], ["Pu", "4g", 0, 0.3334, 0], ["Pu", "4h", 0, 0.1661, 0.5], ["P", "4i", 0.2512, 0, 0.7497], ["P", "8j", 0.2498, 0.333, 0.751]], "relaxed_in": "r²SCAN", "starting_structure": "a calculated one from the Alexandria database"}, "ground_state": {"method": "r²SCAN", "program": "our DFT code", "energy_above_hull_meV_per_atom": 0, "magnetic_order": "ferromagnetic"}, "notes_on_the_results": {"notes": ["The remaining notes are on the crystal's structure and ground state.", "Spin–orbit coupling takes the ground state's density of states at the Fermi level from 0.88 to 1.11 per eV per atom. So large a change may come from a sharp peak, and is then unreliable."]}, "run_times": {"this_property": ["Our DFT code, r²SCAN single point with Bader charges (12 atoms, 288 k-points, spin-polarised): 8.6 min on 16 vCPUs (AMD EPYC)."]}}